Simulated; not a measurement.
{"material": "amorphous SiO₂/largely crystalline HfO₂ with an oxide layer of 75% Gd and 25% Sr", "family": "dipole layers between amorphous silica and largely crystalline hafnia", "design": {"dopant": "Sr", "codopant": "Gd", "share": 75}, "added_cations_1e14_per_cm2": {"Gd": 5.44, "Sr": 1.81}, "method": "Learned potentials made this structure. NEP89 quenched the two films, and PET-MAD relaxed them, and then, with every mass set to 25 u, melted the middle of the stack at 5000 K, held it at 3200 K for 4.5 ps, cooled it to 1400 K in 9 ps and then to 100 K, and relaxed it. r²SCAN in VASP at 420 eV (PAW, Γ point, dipole correction) then relaxed it for up to 12 steps, towards 0.12 eV/Å. Atoms tagged 0 stayed where the potentials put them, and those tagged 2 moved as one body. A threshold shift is the vacuum step of a blank, which is the same stack with a layer of HfO₂, less this stack's. The learned potential is poor for open 4f shells, so it melted Y in place of Gd, and only the DFT relaxation tells the two apart. There Gd is trivalent, with its 4f electrons held in the core, so their levels are left out of the gap. Our DFT code has no PAW file of Eu, Gd or Yb with 4f in the core, so VASP calculated these cells. The undoped ones are our DFT code's.", "check_against_measurements": "This method missed its check: for six elements, differences between mean shifts were 0.32 V off, where 0.25 was allowed and predicting no change gives 0.44. That supports a large change's direction, and not its size. The other quantities are unchecked. Measured with Gd alone, in other stacks: about −0.35 V from a cap of unknown dose, though +0.11 V without the gate's silicon overlayer (Caraveo-Frescas et al., Applied Physics Letters, 2012). Measured with Sr alone, in other stacks: the most negative of five caps of unknown dose (Kirsch et al., Applied Physics Letters, 2008), whose shifts were 0.25 to 0.6 V in size (Sivasubramani et al., VLSI Symposium 2007).", "limits": "There is no silicon channel, gate metal or fixed charge, and the layer was put at the interface by hand. The potentials have no explicit long-range electrostatics. PET-MAD's energies favour large dipoles more than r²SCAN's do, so it probably exaggerates differences between layers. The slab's free faces can set its gap. The melt's height is fixed by an assumed volume for each oxide, which the added thickness mostly repeats.", "note": "This is one small glass. Its step scatters from glass to glass by 0.6 to 1.2 V, depending on the layer, so only the mean of many is a prediction. A state's shares are of its weight inside VASP's PAW spheres, and another division would give other shares.", "zero_of_the_shifts": "The blank only adds HfO₂ to HfO₂, which should shift nothing, yet its vacuum step lies 0.26 ± 0.05 V from that of the stack with no layer, for an unknown cause. So the zero of these shifts is unsure by about that much, and those from the blank were mostly more negative than the measured ones.", "threshold_shift_of_all_cells_V": {"mean": -0.618, "standard_error": 0.074, "cells": 128, "mean_from_the_stack_with_no_layer": -0.353}, "r2SCAN": {"vacuum_step_hafnia_less_silica_eV": -0.525, "slab_gap_eV": 3.828, "highest_filled_state_shares": {"Si": 0.0, "O": 0.95, "Hf": 0.05, "Gd": 0.0, "Sr": 0.0}, "lowest_empty_state_shares": {"Si": 0.05, "O": 0.28, "Hf": 0.05, "Gd": 0.57, "Sr": 0.05}, "threshold_shift_V": -1.407, "largest_force_left_eV_per_angstrom": 0.306, "dopants": {"Gd": {"effective_coordination_number": 5.34, "oxygen_bond_angstrom": 2.286, "share_of_its_oxygens_on_Si": 0.44, "share_of_its_oxygens_on_Hf": 0.56}, "Sr": {"effective_coordination_number": 5.51, "oxygen_bond_angstrom": 2.504, "share_of_its_oxygens_on_Si": 0.73, "share_of_its_oxygens_on_Hf": 0.36}}, "Si_O_Si_bridges": 42, "oxygens_on_one_Si": 12, "O_O_bonds": 0}, "structure_from_the_learned_potentials": {"cell_angstrom": [10.5, 10.5, 29.0], "elements": "Si O O O O Si Si O O O Si O Si O O Si Si O Si Si O O O O O O O Si O O Si O O O O O O O Si O Si Si O O Si O Si O O O O Si O O O O Si O O O Si O O Si O O Si O O Si Si Si O Hf Hf O O O O O O O O Hf O Hf O O O O O Hf O Hf O Hf O O O O O Hf Hf O O Hf Hf O O O O O Hf Hf O O O O Hf Hf O O O O Hf Hf O O O O Hf Hf O O Hf Hf O Hf Hf O O O Hf O Gd Gd Gd O O O O O O Gd O Sr Sr Gd O O O O Gd", "tags": "0000010110110111001010101011001011000011011001010110110111100001101001002212221211111122212121211221211122121112221111221221121112222221122122111111111111111111111", "positions_angstrom": [[2.89, 8.423, 5.662], [7.888, 6.806, 6.01], [8.286, 2.009, 6.989], [9.665, 8.575, 5.514], [4.387, 8.602, 5.087], [10.007, 5.167, 16.482], [6.776, 9.222, 8.544], [4.248, 3.412, 9.773], [0.588, 5.06, 12.834], [8.072, 8.752, 7.68], [1.509, 10.332, 13.414], [0.145, 6.093, 10.309], [1.938, 3.24, 6.729], [7.37, 10.396, 9.479], [9.447, 6.44, 15.503], [9.416, 5.215, 9.71], [1.843, 8.073, 8.203], [3.144, 2.26, 6.25], [7.673, 6.086, 12.251], [1.388, 6.0, 6.204], [6.157, 1.888, 10.444], [4.971, 0.527, 5.497], [1.865, 9.779, 11.882], [1.742, 9.541, 5.305], [7.008, 5.034, 13.272], [8.966, 5.626, 8.199], [8.245, 5.451, 10.849], [8.38, 7.501, 14.704], [0.643, 9.047, 7.662], [0.4, 2.81, 6.425], [0.727, 2.665, 9.207], [2.182, 4.626, 5.966], [4.072, 8.127, 11.551], [3.593, 0.972, 18.256], [7.006, 9.18, 5.252], [5.868, 2.868, 5.941], [1.496, 6.551, 7.736], [10.315, 5.756, 5.906], [2.468, 8.414, 11.304], [6.038, 8.165, 9.553], [8.16, 8.385, 6.086], [6.952, 0.539, 10.926], [7.991, 0.806, 12.082], [10.125, 0.452, 6.034], [8.85, 5.644, 6.575], [1.708, 2.373, 10.485], [0.329, 9.528, 6.124], [2.167, 8.276, 9.742], [4.987, 1.571, 8.001], [10.001, 3.676, 9.6], [1.75, 7.167, 12.081], [9.874, 1.693, 7.006], [3.498, 2.998, 12.316], [5.913, 9.886, 11.568], [2.157, 7.042, 5.227], [6.432, 7.17, 11.885], [5.633, 8.355, 11.098], [2.423, 4.905, 10.86], [0.182, 0.779, 13.684], [5.635, 9.435, 7.417], [4.702, 1.822, 6.408], [6.578, 3.609, 8.303], [3.113, 8.473, 7.279], [1.18, 5.712, 11.506], [2.808, 0.653, 13.885], [1.97, 3.516, 8.314], [3.021, 3.385, 10.839], [10.328, 1.296, 8.491], [8.047, 4.34, 6.111], [5.517, 2.631, 9.144], [7.188, 3.207, 6.833], [5.518, 9.542, 5.804], [3.507, 2.073, 22.086], [0.006, 0.603, 23.479], [1.835, 7.497, 18.372], [7.002, 2.072, 22.09], [5.251, 4.56, 23.855], [5.257, 7.001, 23.906], [5.286, 8.721, 20.186], [5.258, 9.81, 23.852], [8.934, 0.704, 19.47], [7.194, 6.096, 18.177], [3.307, 3.021, 15.316], [3.576, 10.019, 19.788], [5.302, 0.721, 20.118], [10.415, 4.61, 19.778], [0.003, 4.6, 21.898], [0.001, 7.324, 22.093], [0.012, 9.852, 21.894], [8.764, 8.757, 20.307], [1.759, 9.807, 23.849], [3.28, 4.771, 16.249], [3.504, 4.601, 21.9], [3.419, 4.874, 19.742], [0.004, 2.075, 22.092], [7.006, 4.754, 19.711], [3.463, 8.694, 18.248], [3.504, 7.322, 22.096], [8.752, 4.56, 23.854], [10.088, 5.816, 17.978], [7.009, 7.32, 22.087], [1.848, 2.034, 18.68], [8.684, 7.357, 18.774], [1.321, 7.695, 16.48], [1.758, 1.748, 23.902], [3.507, 0.602, 23.477], [5.26, 2.099, 18.66], [8.75, 7.004, 23.913], [6.9, 7.253, 15.174], [2.98, 5.964, 14.676], [7.182, 8.684, 18.288], [3.51, 9.846, 21.895], [7.005, 5.854, 23.482], [8.753, 3.19, 22.381], [5.187, 5.872, 19.857], [10.333, 8.56, 18.303], [0.051, 3.072, 18.358], [8.66, 3.431, 20.138], [7.003, 0.605, 23.481], [8.754, 8.44, 22.378], [6.828, 0.931, 18.128], [1.752, 4.556, 23.854], [8.758, 9.813, 23.846], [5.177, 5.092, 15.941], [8.634, 2.105, 17.954], [1.754, 8.438, 22.378], [1.752, 8.689, 20.175], [1.605, 5.923, 19.748], [5.252, 3.407, 20.207], [5.252, 1.753, 23.908], [5.254, 3.192, 22.38], [5.257, 8.438, 22.379], [1.748, 6.999, 23.908], [7.005, 9.85, 21.897], [10.5, 5.852, 23.484], [7.058, 10.09, 19.721], [1.772, 3.446, 20.253], [1.755, 3.19, 22.378], [3.502, 5.852, 23.485], [1.806, 0.753, 20.204], [8.752, 1.753, 23.908], [7.006, 4.598, 21.899], [0.1, 10.045, 19.759], [8.787, 5.954, 20.184], [0.182, 9.659, 16.277], [5.331, 7.383, 18.308], [1.092, 6.812, 14.434], [3.424, 3.511, 18.177], [6.619, 2.143, 14.639], [8.903, 9.026, 14.932], [3.342, 6.095, 17.922], [1.261, 9.025, 14.323], [9.11, 1.082, 16.317], [6.997, 4.186, 15.408], [0.964, 4.795, 15.889], [5.033, 6.617, 13.904], [1.293, 3.01, 13.935], [4.486, 1.961, 13.923], [8.958, 3.954, 16.341], [8.702, 7.054, 13.114], [0.802, 0.446, 17.932], [6.884, 3.409, 18.043], [8.42, 0.705, 14.23]]}, "structure_after_r2SCAN": {"cell_angstrom": [10.5, 10.5, 29.0], "elements": "Si O O O O Si Si O O O Si O Si O O Si Si O Si Si O O O O O O O Si O O Si O O O O O O O Si O Si Si O O Si O Si O O O O Si O O O O Si O O O Si O O Si O O Si O O Si Si Si O Hf Hf O O O O O O O O Hf O Hf O O O O O Hf O Hf O Hf O O O O O Hf Hf O O Hf Hf O O O O O Hf Hf O O O O Hf Hf O O O O Hf Hf O O O O Hf Hf O O Hf Hf O Hf Hf O O O Hf O Gd Gd Gd O O O O O O Gd O Sr Sr Gd O O O O Gd", "tags": "0000010110110111001010101011001011000011011001010110110111100001101001002212221211111122212121211221211122121112221111221221121112222221122122111111111111111111111", "positions_angstrom": [[2.89, 8.423, 5.662], [7.888, 6.806, 6.01], [8.286, 2.009, 6.989], [9.665, 8.575, 5.514], [4.387, 8.602, 5.087], [10.26, 4.935, 16.288], [6.776, 9.222, 8.544], [4.266, 3.455, 9.67], [0.672, 4.942, 12.685], [8.072, 8.752, 7.68], [1.775, 10.271, 13.333], [0.115, 6.117, 10.266], [1.938, 3.24, 6.729], [7.357, 10.438, 9.425], [9.677, 6.282, 15.412], [9.411, 5.191, 9.695], [1.843, 8.073, 8.203], [3.144, 2.26, 6.25], [7.675, 5.959, 12.223], [1.388, 6.0, 6.204], [6.105, 1.87, 10.468], [4.971, 0.527, 5.497], [1.956, 9.762, 11.766], [1.742, 9.541, 5.305], [6.929, 4.946, 13.221], [8.966, 5.626, 8.199], [8.219, 5.346, 10.806], [8.576, 7.323, 14.633], [0.643, 9.047, 7.662], [0.4, 2.81, 6.425], [0.734, 2.651, 9.207], [2.182, 4.626, 5.966], [4.158, 8.123, 11.547], [3.862, 0.658, 18.036], [7.006, 9.18, 5.252], [5.868, 2.868, 5.941], [1.496, 6.551, 7.736], [10.315, 5.756, 5.906], [2.56, 8.376, 11.261], [6.08, 8.168, 9.563], [8.16, 8.385, 6.086], [7.016, 0.558, 10.891], [8.113, 0.881, 11.97], [10.125, 0.452, 6.034], [8.85, 5.644, 6.575], [1.736, 2.381, 10.471], [0.329, 9.528, 6.124], [2.253, 8.248, 9.708], [4.987, 1.571, 8.001], [10.015, 3.666, 9.589], [1.812, 7.12, 11.983], [9.874, 1.693, 7.006], [3.583, 3.072, 12.191], [6.036, 9.878, 11.596], [2.157, 7.042, 5.227], [6.532, 7.165, 11.884], [5.722, 8.345, 11.119], [2.444, 4.942, 10.666], [0.438, 0.663, 13.666], [5.635, 9.435, 7.417], [4.702, 1.822, 6.408], [6.578, 3.609, 8.303], [3.113, 8.473, 7.279], [1.21, 5.687, 11.388], [3.092, 0.621, 13.673], [1.97, 3.516, 8.314], [3.045, 3.432, 10.735], [10.328, 1.296, 8.491], [8.047, 4.34, 6.111], [5.528, 2.629, 9.133], [7.188, 3.207, 6.833], [5.518, 9.542, 5.804], [3.79, 1.747, 21.808], [0.289, 0.276, 23.201], [2.08, 7.206, 18.196], [7.285, 1.746, 21.812], [5.534, 4.234, 23.578], [5.54, 6.675, 23.629], [5.577, 8.407, 19.92], [5.541, 9.483, 23.574], [9.214, 0.379, 19.266], [7.584, 5.708, 17.845], [3.84, 2.91, 15.097], [3.882, 9.671, 19.529], [5.562, 0.393, 19.879], [10.719, 4.322, 19.535], [0.286, 4.274, 21.621], [0.284, 6.998, 21.816], [0.294, 9.525, 21.617], [9.025, 8.433, 20.055], [2.042, 9.48, 23.572], [3.479, 4.576, 16.064], [3.786, 4.275, 21.622], [3.685, 4.57, 19.5], [0.287, 1.749, 21.815], [7.283, 4.456, 19.45], [3.741, 8.357, 17.995], [3.787, 6.995, 21.818], [9.035, 4.234, 23.576], [10.425, 5.555, 17.788], [7.292, 6.994, 21.809], [2.139, 1.732, 18.48], [8.973, 7.056, 18.539], [1.623, 7.443, 16.295], [2.041, 1.422, 23.624], [3.79, 0.276, 23.199], [5.516, 1.766, 18.44], [9.033, 6.678, 23.636], [7.11, 7.14, 15.186], [3.172, 5.614, 14.383], [7.471, 8.335, 18.032], [3.793, 9.52, 21.617], [7.288, 5.528, 23.205], [9.036, 2.864, 22.103], [5.487, 5.533, 19.46], [10.606, 8.27, 18.095], [0.352, 2.792, 18.135], [8.913, 3.101, 19.815], [7.286, 0.278, 23.203], [9.037, 8.114, 22.1], [7.115, 0.634, 17.956], [2.035, 4.23, 23.577], [9.041, 9.487, 23.568], [5.332, 5.299, 16.036], [8.895, 1.824, 17.855], [2.037, 8.111, 22.1], [2.037, 8.393, 19.929], [1.854, 5.624, 19.592], [5.535, 3.093, 19.96], [5.535, 1.427, 23.631], [5.536, 2.866, 22.103], [5.54, 8.112, 22.102], [2.031, 6.672, 23.63], [7.288, 9.524, 21.62], [10.782, 5.526, 23.206], [7.295, 9.722, 19.477], [2.07, 3.146, 20.004], [2.038, 2.864, 22.101], [3.784, 5.526, 23.208], [2.083, 0.449, 19.985], [9.035, 1.427, 23.63], [7.288, 4.272, 21.621], [0.385, 9.762, 19.538], [9.045, 5.631, 19.934], [0.43, 9.449, 16.094], [5.638, 6.96, 17.786], [1.324, 6.664, 14.284], [3.698, 3.214, 17.931], [6.875, 2.027, 14.61], [9.145, 8.842, 14.738], [3.469, 5.773, 17.757], [1.663, 8.921, 14.212], [9.384, 0.83, 16.221], [7.102, 4.072, 15.544], [1.227, 4.566, 15.706], [5.166, 6.65, 13.92], [1.599, 2.92, 13.755], [4.855, 1.869, 13.549], [9.213, 3.742, 16.098], [8.794, 6.828, 13.053], [1.08, 0.18, 17.744], [7.092, 3.111, 17.768], [8.631, 0.613, 14.164]]}, "run_times": ["melt and quench of 2 cells with the learned potential PET-MAD, 64 runs (163 atoms): 2,127 to 6,183 s each on 4 vCPUs (AMD EPYC, Intel Xeon).", "r²SCAN relaxation in VASP, 128 runs (163 atoms): 764 to 6,133 s each on 16 vCPUs (AMD EPYC, Intel Xeon).", "HSE06 single point in VASP, 4 runs (163 atoms): 1,410 to 1,821 s each on 16 vCPUs (AMD EPYC, Intel Xeon)."]}